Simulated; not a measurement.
{"material": "amorphous SiO₂/largely crystalline HfO₂ with an oxide layer of 50% Al and 50% Mg", "family": "dipole layers between amorphous silica and largely crystalline hafnia", "design": {"dopant": "Al", "codopant": "Mg", "share": 50}, "added_cations_1e14_per_cm2": {"Al": 3.63, "Mg": 3.63}, "method": "Learned potentials made this structure. NEP89 quenched the two films, and PET-MAD relaxed them, and then, with every mass set to 25 u, melted the middle of the stack at 5000 K, held it at 3200 K for 4.5 ps, cooled it to 1400 K in 9 ps and then to 100 K, and relaxed it. r²SCAN at 500 eV (PAW, Γ point, dipole correction) then relaxed it for up to 12 steps, towards 0.12 eV/Å. Atoms tagged 0 stayed where the potentials put them, and those tagged 2 moved as one body. The undoped stacks' and crystalline oxides' values were calculated beforehand in the DFT code, with the same PAW files. A threshold shift is the vacuum step of a blank, which is the same stack with a layer of HfO₂, less this stack's.", "check_against_measurements": "This method missed its check: for six elements, differences between mean shifts were 0.32 V off, where 0.25 was allowed and predicting no change gives 0.44. That supports a large change's direction, and not its size. The other quantities are unchecked. Measured with Al alone, in other stacks: +40 mV for each 10¹⁴/cm² (Suarez-Segovia et al., IEEE Electron Device Letters), and +0.12 V for 0.56 nm of its oxide (Zheng et al., IEEE Transactions on Electron Devices, 2022).", "limits": "There is no silicon channel, gate metal or fixed charge, and the layer was put at the interface by hand. The potentials have no explicit long-range electrostatics. PET-MAD's energies favour large dipoles more than r²SCAN's do, so it probably exaggerates differences between layers. The slab's free faces can set its gap. The melt's height is fixed by an assumed volume for each oxide, which the added thickness mostly repeats.", "note": "This is one small glass. Its step scatters from glass to glass by 0.6 to 1.2 V, depending on the layer, so only the mean of many is a prediction. A state's shares are as the DFT code divides it among the atoms, and another division would give other shares.", "zero_of_the_shifts": "The blank only adds HfO₂ to HfO₂, which should shift nothing, yet its vacuum step lies 0.26 ± 0.05 V from that of the stack with no layer, for an unknown cause. So the zero of these shifts is unsure by about that much, and those from the blank were mostly more negative than the measured ones.", "threshold_shift_of_all_cells_V": {"mean": -0.264, "standard_error": 0.083, "cells": 128, "mean_from_the_stack_with_no_layer": 0.0}, "r2SCAN": {"vacuum_step_hafnia_less_silica_eV": -1.415, "slab_gap_eV": 4.366, "highest_filled_state_shares": {"O": 0.95, "Si": 0.01, "Hf": 0.04, "Mg": 0.01, "Al": 0.0}, "lowest_empty_state_shares": {"O": 0.42, "Si": 0.0, "Hf": 0.57, "Mg": 0.01, "Al": 0.01}, "threshold_shift_V": 0.05, "largest_force_left_eV_per_angstrom": 0.094, "dopants": {"Al": {"effective_coordination_number": 4.11, "oxygen_bond_angstrom": 1.797, "share_of_its_oxygens_on_Si": 0.31, "share_of_its_oxygens_on_Hf": 0.62}, "Mg": {"effective_coordination_number": 3.9, "oxygen_bond_angstrom": 1.991, "share_of_its_oxygens_on_Si": 0.27, "share_of_its_oxygens_on_Hf": 0.73}}, "Si_O_Si_bridges": 43, "oxygens_on_one_Si": 10, "O_O_bonds": 0}, "structure_from_the_learned_potentials": {"cell_angstrom": [10.5, 10.5, 28.0], "elements": "O O O O O Si Si O Si Si Si Si O O O O O O Si O O O Si O Si Si O Si Si O O O O O O Si O O O O Si O O O O Si Si Si O O O Si Si Si O O O O O O O Si O O O Si O O Si Si O O Hf O O O Hf Hf O O O O Hf O O Hf O O Hf O Hf O O O Hf O O O O O Hf Hf O O O O O O O Hf O O O O O O O Hf Hf Hf Hf O O O O O Hf O O Hf Hf O O Hf Hf O O Hf Hf O Hf Hf O O O Mg Al O Mg O Al Al O O O O O Mg Mg O O Al", "tags": "000111011101001011000011101100111010001100010100101011000010011110001111122112112121112111222211122221122222211211121122211122222212112112111221111111111111111111", "positions_angstrom": [[0.65, 7.372, 8.474], [7.923, 1.244, 8.703], [8.606, 9.774, 5.69], [9.205, 9.841, 17.084], [2.868, 8.262, 9.433], [7.724, 6.858, 9.865], [7.054, 9.508, 6.132], [6.537, 7.054, 10.86], [8.166, 2.819, 9.043], [3.946, 4.445, 11.583], [3.577, 5.791, 7.065], [3.448, 10.276, 12.285], [9.646, 9.429, 7.997], [1.666, 3.479, 5.138], [8.801, 8.07, 9.934], [0.365, 2.667, 7.236], [9.296, 2.177, 14.366], [1.326, 6.579, 10.77], [6.63, 6.561, 6.868], [2.725, 1.775, 6.759], [2.504, 6.864, 6.466], [7.392, 6.573, 8.312], [9.818, 9.27, 15.684], [2.935, 0.016, 10.764], [6.72, 3.262, 11.541], [6.426, 0.661, 8.44], [5.888, 0.323, 9.938], [9.222, 4.409, 11.084], [10.016, 9.482, 6.429], [9.395, 3.806, 5.365], [9.441, 3.173, 10.024], [8.698, 5.602, 10.206], [5.045, 10.17, 12.334], [0.58, 0.2, 6.246], [7.572, 9.77, 11.972], [1.262, 1.297, 7.249], [8.175, 3.65, 7.678], [7.003, 2.709, 5.439], [6.852, 3.29, 9.924], [3.733, 5.89, 10.868], [0.353, 3.848, 6.089], [1.536, 0.612, 8.678], [5.041, 6.431, 7.156], [6.527, 1.758, 12.038], [3.737, 4.37, 6.319], [0.534, 6.595, 12.196], [5.783, 1.675, 5.748], [3.136, 2.977, 5.754], [8.097, 3.892, 12.168], [4.432, 2.27, 5.021], [8.807, 9.672, 14.441], [7.929, 3.869, 6.092], [2.65, 6.614, 9.794], [2.037, 9.787, 9.665], [6.676, 9.743, 7.705], [6.801, 7.912, 5.963], [5.627, 1.62, 7.382], [6.175, 0.134, 5.306], [3.109, 4.053, 12.954], [0.434, 5.36, 6.706], [0.163, 8.031, 6.013], [10.134, 8.486, 9.194], [0.594, 9.293, 10.208], [5.557, 4.361, 11.953], [2.838, 8.982, 12.965], [0.928, 6.899, 6.919], [2.892, 5.455, 8.496], [7.207, 5.324, 5.981], [6.349, 0.2, 11.521], [2.476, 2.659, 12.229], [3.383, 3.053, 10.865], [9.916, 7.712, 12.447], [2.037, 0.962, 15.185], [1.505, 0.174, 20.966], [10.25, 8.279, 22.976], [6.588, 6.667, 19.326], [6.551, 3.077, 16.615], [3.252, 1.59, 21.45], [3.376, 1.26, 19.32], [10.263, 1.17, 19.25], [6.754, 0.22, 22.921], [9.916, 7.662, 15.59], [10.25, 6.839, 21.453], [3.745, 0.095, 15.26], [8.051, 1.801, 17.104], [1.195, 5.112, 18.879], [5.001, 7.953, 21.163], [9.975, 4.226, 18.426], [8.444, 0.516, 18.573], [3.094, 3.962, 18.835], [5.002, 9.426, 22.551], [8.513, 5.425, 20.967], [3.252, 0.221, 22.922], [8.499, 7.951, 21.165], [0.022, 3.447, 13.856], [1.621, 6.083, 17.255], [4.534, 6.54, 13.855], [6.748, 8.279, 22.979], [5.001, 2.705, 21.159], [6.753, 5.47, 22.922], [5.002, 4.176, 22.55], [1.554, 0.424, 18.782], [4.598, 3.862, 16.848], [10.255, 5.47, 22.926], [3.252, 5.471, 22.924], [3.253, 8.281, 22.977], [8.513, 0.173, 20.967], [1.504, 5.423, 20.967], [10.254, 0.219, 22.924], [2.946, 7.702, 17.545], [9.989, 5.127, 14.939], [8.502, 2.702, 21.164], [4.52, 8.951, 18.18], [7.952, 6.698, 17.144], [5.013, 1.411, 17.345], [1.501, 7.952, 21.166], [7.004, 9.505, 18.832], [6.386, 8.054, 17.583], [3.25, 6.841, 21.452], [6.749, 6.84, 21.453], [1.502, 9.426, 22.552], [6.862, 4.739, 15.438], [6.766, 1.451, 19.396], [1.706, 9.133, 18.167], [5.007, 0.178, 20.966], [10.254, 3.029, 22.974], [8.502, 9.425, 22.552], [6.75, 3.03, 22.975], [1.505, 2.702, 21.162], [1.504, 4.175, 22.551], [8.479, 5.5, 18.827], [3.254, 3.03, 22.976], [3.287, 6.576, 19.297], [4.892, 5.227, 18.761], [6.751, 1.592, 21.451], [10.22, 6.558, 19.376], [4.901, 6.554, 17.157], [8.505, 4.175, 22.551], [5.252, 0.154, 18.959], [2.675, 7.659, 15.577], [8.356, 6.176, 15.22], [10.253, 1.589, 21.45], [5.003, 5.426, 20.965], [2.155, 1.594, 17.167], [1.594, 2.845, 14.834], [5.999, 6.581, 12.589], [8.482, 8.636, 12.982], [0.703, 10.069, 15.422], [8.138, 0.935, 15.14], [10.338, 5.033, 12.127], [3.071, 7.512, 13.877], [5.333, 0.374, 15.785], [6.31, 1.666, 15.123], [2.915, 1.22, 12.986], [7.565, 7.217, 13.711], [1.578, 6.552, 13.448], [0.898, 2.646, 12.156], [0.964, 6.479, 15.425], [4.896, 5.441, 15.457], [6.767, 4.256, 18.382], [6.279, 9.443, 16.159], [3.568, 2.573, 17.775]]}, "structure_after_r2SCAN": {"cell_angstrom": [10.5, 10.5, 28.0], "elements": "O O O O O Si Si O Si Si Si Si O O O O O O Si O O O Si O Si Si O Si Si O O O O O O Si O O O O Si O O O O Si Si Si O O O Si Si Si O O O O O O O Si O O O Si O O Si Si O O Hf O O O Hf Hf O O O O Hf O O Hf O O Hf O Hf O O O Hf O O O O O Hf Hf O O O O O O O Hf O O O O O O O Hf Hf Hf Hf O O O O O Hf O O Hf Hf O O Hf Hf O O Hf Hf O Hf Hf O O O Mg Al O Mg O Al Al O O O O O Mg Mg O O Al", "tags": "000111011101001011000011101100111010001100010100101011000010011110001111122112112121112111222211122221122222211211121122211122222212112112111221111111111111111111", "positions_angstrom": [[0.65, 7.372, 8.474], [7.923, 1.244, 8.703], [8.606, 9.774, 5.69], [9.082, 9.781, 17.006], [2.872, 8.246, 9.408], [7.76, 6.834, 9.849], [7.054, 9.508, 6.132], [6.58, 6.978, 10.858], [8.158, 2.816, 9.034], [3.921, 4.414, 11.549], [3.577, 5.791, 7.065], [3.442, 10.263, 12.244], [9.646, 9.429, 7.997], [1.666, 3.479, 5.138], [8.808, 8.068, 9.927], [0.365, 2.667, 7.236], [9.301, 2.059, 14.274], [1.322, 6.551, 10.735], [6.63, 6.561, 6.868], [2.725, 1.775, 6.759], [2.504, 6.864, 6.466], [7.392, 6.573, 8.312], [9.692, 9.21, 15.608], [2.977, 0.003, 10.71], [6.716, 3.256, 11.512], [6.426, 0.661, 8.44], [5.861, 0.333, 9.925], [9.229, 4.397, 11.04], [10.016, 9.482, 6.429], [9.395, 3.806, 5.365], [9.432, 3.142, 10.012], [8.769, 5.593, 10.134], [5.042, 10.211, 12.341], [0.58, 0.2, 6.246], [7.542, 9.725, 11.901], [1.262, 1.297, 7.249], [8.175, 3.65, 7.678], [7.003, 2.709, 5.439], [6.838, 3.302, 9.895], [3.733, 5.872, 10.853], [0.353, 3.848, 6.089], [1.536, 0.612, 8.678], [5.041, 6.431, 7.156], [6.586, 1.745, 12.005], [3.737, 4.37, 6.319], [0.505, 6.563, 12.142], [5.783, 1.675, 5.748], [3.136, 2.977, 5.754], [8.079, 3.928, 12.126], [4.432, 2.27, 5.021], [8.69, 9.614, 14.367], [7.929, 3.869, 6.092], [2.653, 6.605, 9.779], [2.046, 9.776, 9.642], [6.676, 9.743, 7.705], [6.801, 7.912, 5.963], [5.627, 1.62, 7.382], [6.175, 0.134, 5.306], [3.073, 4.021, 12.912], [0.434, 5.36, 6.706], [0.163, 8.031, 6.013], [10.14, 8.488, 9.191], [0.609, 9.288, 10.203], [5.524, 4.308, 11.937], [2.835, 8.937, 12.867], [0.928, 6.899, 6.919], [2.892, 5.455, 8.496], [7.207, 5.324, 5.981], [6.343, 0.196, 11.496], [2.438, 2.636, 12.171], [3.354, 3.035, 10.816], [9.878, 7.666, 12.393], [1.894, 0.903, 15.074], [1.308, 0.121, 20.84], [10.052, 8.226, 22.85], [6.41, 6.619, 19.211], [6.386, 3.004, 16.512], [3.055, 1.537, 21.324], [3.191, 1.204, 19.191], [10.076, 1.131, 19.138], [6.556, 0.167, 22.795], [9.789, 7.598, 15.519], [10.053, 6.786, 21.327], [3.597, 0.047, 15.161], [7.892, 1.736, 16.977], [1.012, 5.063, 18.75], [4.804, 7.9, 21.037], [9.795, 4.187, 18.277], [8.267, 0.465, 18.455], [2.911, 3.893, 18.707], [4.804, 9.374, 22.425], [8.315, 5.372, 20.841], [3.054, 0.168, 22.797], [8.301, 7.898, 21.039], [-0.027, 3.395, 13.793], [1.476, 6.032, 17.144], [4.469, 6.497, 13.786], [6.55, 8.226, 22.853], [4.804, 2.652, 21.033], [6.556, 5.416, 22.796], [4.805, 4.123, 22.424], [1.359, 0.377, 18.659], [4.43, 3.783, 16.732], [10.057, 5.417, 22.8], [3.055, 5.418, 22.798], [3.055, 8.228, 22.851], [8.316, 0.12, 20.841], [1.307, 5.37, 20.841], [10.057, 0.166, 22.798], [2.8, 7.659, 17.46], [9.9, 5.061, 14.866], [8.305, 2.649, 21.038], [4.375, 8.877, 18.066], [7.802, 6.637, 17.034], [4.843, 1.337, 17.211], [1.304, 7.899, 21.04], [6.825, 9.461, 18.692], [6.227, 7.992, 17.462], [3.053, 6.788, 21.326], [6.552, 6.787, 21.327], [1.305, 9.373, 22.426], [6.752, 4.659, 15.343], [6.57, 1.399, 19.264], [1.558, 9.084, 18.09], [4.809, 0.124, 20.84], [10.056, 2.976, 22.848], [8.305, 9.372, 22.426], [6.553, 2.978, 22.85], [1.307, 2.649, 21.036], [1.307, 4.122, 22.425], [8.301, 5.451, 18.711], [3.057, 2.977, 22.85], [3.106, 6.513, 19.185], [4.713, 5.158, 18.648], [6.554, 1.539, 21.325], [10.033, 6.507, 19.248], [4.744, 6.473, 17.052], [8.308, 4.122, 22.425], [5.067, 0.097, 18.837], [2.584, 7.633, 15.496], [8.265, 6.096, 15.137], [10.056, 1.536, 21.324], [4.806, 5.373, 20.839], [1.982, 1.519, 17.046], [1.548, 2.825, 14.764], [5.947, 6.545, 12.551], [8.425, 8.573, 12.909], [0.588, 9.982, 15.334], [8.024, 0.899, 15.001], [10.34, 5.001, 12.087], [3.021, 7.485, 13.814], [5.2, 0.303, 15.651], [6.174, 1.602, 14.997], [2.858, 1.192, 12.92], [7.512, 7.157, 13.639], [1.54, 6.52, 13.392], [0.863, 2.625, 12.079], [0.865, 6.45, 15.322], [4.772, 5.359, 15.362], [6.591, 4.201, 18.268], [6.118, 9.354, 16.016], [3.389, 2.504, 17.649]]}, "run_times": ["melt and quench of 2 cells with the learned potential PET-MAD, 64 runs (162 atoms): 2,383 to 5,736 s each on 4 vCPUs (AMD EPYC, Intel Xeon).", "r²SCAN relaxation, 128 runs (162 atoms): 90 to 1,083 s each on 16 vCPUs (AMD EPYC, Intel Xeon).", "HSE06 single point, 4 runs (162 atoms): 473 to 665 s each on 16 vCPUs (AMD EPYC, Intel Xeon)."]}